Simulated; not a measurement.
{"series": "A metal's adatom takes a ligand from the terrace and desorbs (the metal and its face: Ru on Ru(0001); the atoms of that element that it already has: 0; its other ligands, which are O atoms: 1; the atoms of that element on the cell's terrace: 4)", "what_changes": "the element that it takes", "about": "These values are gathered from the members' own records, and the series may have further members that aren't given here. A pair of members is compared in the methods that have both. The methods disagree on it if two put it in opposite orders, each by more than any stated margin, and it's otherwise too close to tell if one is within that margin. Signs are counted likewise. A percentage is null where the mean size is within the margin. Agreement between methods doesn't show that they're right.", "quantities": [{"quantity": "the barrier to the ligand's uptake, from the lowest earlier minimum, in eV", "methods_and_checks": ["Plane-wave PAW DFT on slabs in the DFT code, with no zero-point terms. A learned potential proposed the structures, r²SCAN+rVV10 converged them, and any other method is a single point on those. This sort of step hasn't been checked against measurements. In a related check of 14 measured bonds of H, O, Cl and I atoms to metals, r²SCAN+rVV10 overbound by a mean 12% (28% in the four with a halogen), where RPBE erred by 5%. RPBE has no dispersion term, so can put a state that dispersion binds, as it does a large adsorbed molecule, far too high. The methods' agreement is therefore also counted without it. Each member's path starts from just one arrangement. So a difference of several tenths of an eV, or as much as a barrier itself, may only reflect the side from which the ligand comes, or a missed path."], "members": [{"member": "F", "note": "Its own record lists a doubt. Its saddle is very loose, or another motion's. At the barrier's saddle another adsorbed F moves most. The new bond forms over another saddle than the barrier's, which r²SCAN+rVV10 puts at +0.20 eV from the surface before the step.", "r²SCAN+rVV10": 0.25, "rev-vdW-DF2": 0.27, "RPBE": 0.26}, {"member": "Cl", "note": "Its own record lists a doubt. The barrier counts from before a move of 1.3 Å to the path's start, whose own saddle wasn't located. Its path ends 0.96 eV above the lowest adsorbed product found. ", "r²SCAN+rVV10": 0.41, "rev-vdW-DF2": 0.41, "RPBE": 0.41}], "agreement": {"margin": 0.03, "all methods but RPBE": {"on_each_member's_sign": {"agree": 2, "disagree": 0}, "on_each_pair's_order": {"agree": 1, "disagree": 0}}, "all methods": {"on_each_member's_sign": {"agree": 2, "disagree": 0}, "on_each_pair's_order": {"agree": 1, "disagree": 0}}, "rev-vdW-DF2 against r²SCAN+rVV10": {"on_each_member's_sign": {"agree": 2, "disagree": 0}, "on_each_pair's_order": {"agree": 1, "disagree": 0}, "mean_difference": 0.01, "mean_absolute_difference_as_percent_of_the_mean_size": 3.0, "mean_absolute_difference_in_changes_between_members_as_percent_of_their_mean_size": 12.5}, "RPBE against r²SCAN+rVV10": {"on_each_member's_sign": {"agree": 2, "disagree": 0}, "on_each_pair's_order": {"agree": 1, "disagree": 0}, "mean_difference": 0.005, "mean_absolute_difference_as_percent_of_the_mean_size": 1.5, "mean_absolute_difference_in_changes_between_members_as_percent_of_their_mean_size": 6.3}}}, {"quantity": "the reaction energy of the ligand's uptake, to the lowest adsorbed product found, in eV", "methods_and_checks": ["Plane-wave PAW DFT on slabs in the DFT code, with no zero-point terms. A learned potential proposed the structures, r²SCAN+rVV10 converged them, and any other method is a single point on those. This sort of step hasn't been checked against measurements. In a related check of 14 measured bonds of H, O, Cl and I atoms to metals, r²SCAN+rVV10 overbound by a mean 12% (28% in the four with a halogen), where RPBE erred by 5%. RPBE has no dispersion term, so can put a state that dispersion binds, as it does a large adsorbed molecule, far too high. The methods' agreement is therefore also counted without it."], "members": [{"member": "F", "note": "Its own record lists a doubt.", "r²SCAN+rVV10": -0.57, "rev-vdW-DF2": -0.57, "RPBE": -0.58}, {"member": "Cl", "note": "Its own record lists a doubt.", "r²SCAN+rVV10": -0.56, "rev-vdW-DF2": -0.45, "RPBE": -0.27}], "agreement": {"margin": 0.03, "all methods but RPBE": {"on_each_member's_sign": {"agree": 2, "disagree": 0}, "on_each_pair's_order": {"agree": 0, "disagree": 0, "too_close_to_tell": 1}}, "all methods": {"on_each_member's_sign": {"agree": 2, "disagree": 0}, "on_each_pair's_order": {"agree": 0, "disagree": 0, "too_close_to_tell": 1}}, "rev-vdW-DF2 against r²SCAN+rVV10": {"on_each_member's_sign": {"agree": 2, "disagree": 0}, "on_each_pair's_order": {"agree": 0, "disagree": 0, "too_close_to_tell": 1}, "mean_difference": 0.055, "mean_absolute_difference_as_percent_of_the_mean_size": 9.7, "mean_absolute_difference_in_changes_between_members_as_percent_of_their_mean_size": null}, "RPBE against r²SCAN+rVV10": {"on_each_member's_sign": {"agree": 2, "disagree": 0}, "on_each_pair's_order": {"agree": 0, "disagree": 0, "too_close_to_tell": 1}, "mean_difference": 0.14, "mean_absolute_difference_as_percent_of_the_mean_size": 26.5, "mean_absolute_difference_in_changes_between_members_as_percent_of_their_mean_size": null}}}, {"quantity": "the desorption energy of the lowest adsorbed product found, in eV", "methods_and_checks": ["Plane-wave PAW DFT on slabs in the DFT code, with no zero-point terms. A learned potential proposed the structures, r²SCAN+rVV10 converged them, and any other method is a single point on those. This sort of step hasn't been checked against measurements. In a related check of 14 measured bonds of H, O, Cl and I atoms to metals, r²SCAN+rVV10 overbound by a mean 12% (28% in the four with a halogen), where RPBE erred by 5%. RPBE has no dispersion term, so can put a state that dispersion binds, as it does a large adsorbed molecule, far too high. The methods' agreement is therefore also counted without it."], "members": [{"member": "F", "note": "Its own record lists a doubt.", "r²SCAN+rVV10": 5.2, "rev-vdW-DF2": 5.11, "RPBE": 3.76}, {"member": "Cl", "note": "Its own record lists a doubt.", "r²SCAN+rVV10": 5.7, "rev-vdW-DF2": 5.66, "RPBE": 4.06}], "agreement": {"margin": 0.03, "all methods but RPBE": {"on_each_member's_sign": {"agree": 2, "disagree": 0}, "on_each_pair's_order": {"agree": 1, "disagree": 0}}, "all methods": {"on_each_member's_sign": {"agree": 2, "disagree": 0}, "on_each_pair's_order": {"agree": 1, "disagree": 0}}, "rev-vdW-DF2 against r²SCAN+rVV10": {"on_each_member's_sign": {"agree": 2, "disagree": 0}, "on_each_pair's_order": {"agree": 1, "disagree": 0}, "mean_difference": -0.065, "mean_absolute_difference_as_percent_of_the_mean_size": 1.2, "mean_absolute_difference_in_changes_between_members_as_percent_of_their_mean_size": 10.0}, "RPBE against r²SCAN+rVV10": {"on_each_member's_sign": {"agree": 2, "disagree": 0}, "on_each_pair's_order": {"agree": 1, "disagree": 0}, "mean_difference": -1.54, "mean_absolute_difference_as_percent_of_the_mean_size": 28.3, "mean_absolute_difference_in_changes_between_members_as_percent_of_their_mean_size": 40.0}}}, {"quantity": "the reaction energy, to the product in the gas, in eV", "methods_and_checks": ["Plane-wave PAW DFT on slabs in the DFT code, with no zero-point terms. A learned potential proposed the structures, r²SCAN+rVV10 converged them, and any other method is a single point on those. This sort of step hasn't been checked against measurements. In a related check of 14 measured bonds of H, O, Cl and I atoms to metals, r²SCAN+rVV10 overbound by a mean 12% (28% in the four with a halogen), where RPBE erred by 5%. RPBE has no dispersion term, so can put a state that dispersion binds, as it does a large adsorbed molecule, far too high. The methods' agreement is therefore also counted without it."], "members": [{"member": "F", "note": "Its own record lists a doubt.", "r²SCAN+rVV10": 4.63, "rev-vdW-DF2": 4.53, "RPBE": 3.17}, {"member": "Cl", "note": "Its own record lists a doubt.", "r²SCAN+rVV10": 5.14, "rev-vdW-DF2": 5.21, "RPBE": 3.78}], "agreement": {"margin": 0.03, "all methods but RPBE": {"on_each_member's_sign": {"agree": 2, "disagree": 0}, "on_each_pair's_order": {"agree": 1, "disagree": 0}}, "all methods": {"on_each_member's_sign": {"agree": 2, "disagree": 0}, "on_each_pair's_order": {"agree": 1, "disagree": 0}}, "rev-vdW-DF2 against r²SCAN+rVV10": {"on_each_member's_sign": {"agree": 2, "disagree": 0}, "on_each_pair's_order": {"agree": 1, "disagree": 0}, "mean_difference": -0.015, "mean_absolute_difference_as_percent_of_the_mean_size": 1.7, "mean_absolute_difference_in_changes_between_members_as_percent_of_their_mean_size": 33.3}, "RPBE against r²SCAN+rVV10": {"on_each_member's_sign": {"agree": 2, "disagree": 0}, "on_each_pair's_order": {"agree": 1, "disagree": 0}, "mean_difference": -1.41, "mean_absolute_difference_as_percent_of_the_mean_size": 28.9, "mean_absolute_difference_in_changes_between_members_as_percent_of_their_mean_size": 19.6}}}]}